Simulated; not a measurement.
{"formula": "Sr2Cu(SeO3)2Cl2", "space_group": "P2_1/c", "property": "electronic permittivity and Born charges", "method": {"name": "HSE06 perturbation theory, with the ions held, on the structure from r²SCAN, in its magnetic order and averaged over that order's domains", "program": "dft", "known_error": "In our tests of HSE06 on 15 magnetic insulators, beside four in which it gave no value or didn't finish, the electronic permittivity was typically 6% from the measured one, and no crystal's mean error was much over 10%, except in two compounds of Eu, whose values were 20 and 51% too high."}, "notes": ["The indices and the reflectance, at normal incidence, hold well below the gap and above the vibrations, and the polarisability is by Clausius and Mossotti's relation. A single permittivity is a mean over directions, and the single index and the reflectance follow from the mean electronic permittivity. The principal indices are listed lowest first, and the birefringence is their spread.", "Tensors have x along a and y in the plane of a and b, and a Born tensor is that of the atom at its site's listed position, with a row for each direction of the field. An element's sites are numbered in the structure's order.", "The structure's stability wasn't tested in HSE06.", "The remaining notes are on the crystal's structure and ground state.", "r²SCAN binds monovalent Cu in oxides too weakly against divalent Cu and the metal, by about 0.1 eV for each Cu atom in our test against measurement. So it makes Cu₂O unstable against CuO and Cu, though the real one is stable. r²SCAN binds monovalent Cu in halides too weakly against divalent Cu and the metal, by 0.3 to 0.5 eV for each Cu atom in our tests against measurement. So it makes the real CuCl, CuBr and CuI unstable, and halides with less Cu too stable.", "r²SCAN can choose the wrong magnetic order, or give one to a crystal that really has none."], "caution": "The crystal's structure or ground state is in some doubt; see the notes after the results.", "structure": {"cell": {"a": 5.236, "b": 6.554, "c": 13.296, "beta": 111.76}, "sites": [["Sr", "4e", 0.2867, 0.2217, 0.7691], ["Cu", "2a", 0, 0, 0], ["Se", "4e", 0.4223, 0.7508, 0.928], ["Cl", "4e", 0.0807, 0.6423, 0.1158], ["O", "4e", 0.1224, 0.6081, 0.3858], ["O", "4e", 0.3665, 0.5965, 0.8223], ["O", "4e", 0.3771, 0.0659, 0.1024]], "relaxed_in": "r²SCAN", "starting_structure": "a calculated one from the Materials Project"}, "values": {"electronic_permittivity": 3.34, "refractive_index": 1.83, "principal_refractive_indices": [1.769, 1.827, 1.885], "birefringence": 0.115, "reflectance_below_the_gap": 0.086, "electronic_polarisability_Å3_per_formula_unit": 22.2, "electronic_permittivity_tensor": [[3.55, 0, 0], [0, 3.34, 0], [0, 0, 3.13]], "born_charges_e": [{"site": "Sr", "mean": 2.67, "tensor": [[2.61, -0.12, 0.01], [0, 2.65, 0.03], [-0.05, 0.21, 2.73]]}, {"site": "Cu", "mean": 2.27, "tensor": [[2.76, -0.1, -0.14], [0.04, 2.06, 0.34], [-0.01, 0.06, 1.99]]}, {"site": "Se", "mean": 2.63, "tensor": [[3.2, 0.01, 0.03], [-0.06, 2.91, 0.37], [-0.03, 0.54, 1.79]]}, {"site": "Cl", "mean": -1.3, "tensor": [[-1.36, 0.02, -0.03], [0.02, -1.33, 0.37], [-0.02, 0.23, -1.22]]}, {"site": "O1", "mean": -1.73, "tensor": [[-2.34, -0.82, -0.29], [-0.52, -1.51, -0.09], [0.15, 0.15, -1.33]]}, {"site": "O2", "mean": -1.68, "tensor": [[-1.33, 0.06, 0.23], [0.13, -1.99, -0.99], [0.21, -0.46, -1.7]]}, {"site": "O3", "mean": -1.73, "tensor": [[-2.16, -0.84, 0.12], [-0.57, -1.76, 0.21], [-0.27, -0.2, -1.26]]}]}, "ground_state": {"method": "r²SCAN", "program": "dft", "energy_above_hull_meV_per_atom": 4, "magnetic_order": "antiferromagnetic"}, "notes_on_the_results": {"notes": ["The remaining notes are on the crystal's structure and ground state.", "Without a U, the gap in r²SCAN of a compound with moments on an open d shell can be several times too narrow."]}, "run_times": {"this_property": ["HSE06 single point (52 atoms, 8 k-points, spin-polarised): 49 s on 16 vCPUs (AMD EPYC).", "HSE06 DFPT permittivity and Born charges with their ground state (52 atoms, 8 k-points, further k-points of its own for the field's response, spin-polarised): 27 min on 32 vCPUs (Intel Xeon).", "Together these used 14 vCPU-hours."]}}